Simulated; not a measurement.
{"formula": "PuTa4O12", "space_group": "I4/mmm", "property": "relaxed structure and formation energy", "method": {"name": "r²SCAN", "program": "dft", "known_error": "On compounds of Pa to Cm in our tests, with or without rVV10, it missed over 50 measured formation enthalpies by 0.07 to 0.08 eV per atom and 147 volumes by 2.2% on average."}, "notes": ["A learned potential took the relaxation's first steps, and DFT finished it. No distortion of lower symmetry was looked for, except any that an order of spins or orbitals brings, so the crystal may be unstable against one.", "The values with spin–orbit coupling rest on a further run, with no atom moved and the spins started along c. All the others leave it out. With Pa to Cm we haven't tested the coupling's effect on the formation energy against measurement, and it can differ much between functionals and between programs.", "The hull is built from a list of measured and predicted phases of these elements, in the same method. Most of those were relaxed by a learned potential and then loosely by DFT, which in a few left the potential's cell as it was.", "In our tests the cohesive energies of 22 transition metals missed by 0.4 eV per atom on average, and a compound carries its elements' errors in proportion.", "In our tests the cohesive energies of Th to Cm missed by up to 1 eV per atom.", "The density takes Pu's mass number as 244.", "A label such as O1 counts that element's sites, in the structure's order.", "Our list of phases has no other structure of this formula, so none was compared.", "A partly filled 5f shell has several states in r²SCAN, and a calculation can end in one that is up to 0.1 eV per atom above the lowest, with another gap and another ranking of the magnetic orders.", "The moments on plutonium are the spins alone, without the orbital moment, which opposes the spin and is usually as large or larger. The real moments on plutonium, and their order, may be quite different, or they may vanish.", "Plutonium has no stable isotope, so this crystal is radioactive.", "Its gap is called direct or indirect in the zone of the magnetic cell, which is twice as large as the crystal's primitive cell and folds its bands. r²SCAN puts the filled 5f levels of plutonium too high and the empty ones too low, so the real gap may be much wider than r²SCAN's, as it was by 1.5 to 2 eV in our tests of three dioxides.", "r²SCAN can choose the wrong magnetic order, or give one to a crystal that really has none."], "caution": "Some of these results are doubtful; see the notes after them.", "values": {"formation_energy_eV_per_atom": -3.126, "energy_above_hull_meV_per_atom": 54, "cohesive_energy_eV_per_atom": 7.19, "band_gap_eV": 1.49, "gap_is_direct": false, "least_direct_gap_eV": 1.53, "density_g_per_cm3": 8.3, "volume_Å3_per_atom": 13.65, "magnetic_order": "antiferromagnetic", "kind_of_order_is_decided_in_this_method": false, "net_moment_μB_per_formula_unit": 0.0, "formation_energy_with_spin_orbit_eV_per_atom": -3.127, "band_gap_with_spin_orbit_eV": 1.49, "dimensions_of_bonding": 3, "is_polar": false, "nearest_neighbours_Å": {"Ta–O": 1.94, "Pu–O": 2.39}, "neighbours": {"Pu": "8 O at 2.39 Å [PuO₈ cube; 4 more O at 3.12 Å]", "Ta": "6 O (2 at 1.94 and 4 at 1.99 Å) [TaO₆ octahedron, angles 82 to 98°]", "O1": "2 Ta at 1.94 Å (158° apart)", "O2": "2 Ta at 1.99 Å (156° apart) and 1 Pu at 2.39 Å"}, "shortest_distances_of_other_pairs_Å": {"Pu–Ta": 3.35, "Ta–Ta": 3.81}, "lowest_mixture_of_other_formulas": [{"formula": "PuTa2O7", "space_group": "C2/m", "share_of_atoms": 0.588, "formation_energy_eV_per_atom": -3.242, "structure_is_by_analogy": true}, {"formula": "Ta2O5", "space_group": "C2/c", "share_of_atoms": 0.412, "formation_energy_eV_per_atom": -3.09, "structure_is_by_analogy": true}], "energy_above_that_mixture_meV_per_atom": 54}, "structure": {"cell": {"a": 7.802, "c": 7.626}, "sites": [["Pu", "2a", 0, 0, 0], ["Ta", "8f", 0.25, 0.25, 0.25], ["O", "8h", 0.283, 0.283, 0], ["O", "16n", 0, 0.2382, 0.1975]], "relaxed_in": "r²SCAN", "before_relaxation": {"source": "a calculated one from the Alexandria database", "space_group": "I4/mmm", "cell": {"a": 7.87, "c": 7.692}, "sites": [["Pu", "2a", 0, 0, 0], ["Ta", "8f", 0.25, 0.25, 0.25], ["O", "8h", 0.2832, 0.2832, 0], ["O", "16n", 0, 0.2382, 0.1976]]}}, "notes_on_the_results": {"notes": ["The lowest orders that were compared lie within 1 meV per magnetic atom of each other, so in this method the crystal would order only below about 10 K, if at all, unless other pairs of spins couple more strongly.", "Through its 8 O, Pu shares edges with 8 Ta. Through its 6 O, Ta shares edges with 2 Pu, and corners with 6 Ta (Ta–O–Ta 156 to 158°).", "The formation energy is relative to distorted δ-Pu (not its usual form, antiferromagnetic in r²SCAN, unlike the real metal), bcc Ta and O₂ molecules.", "The magnetic order is undecided, since the lowest states are too close to rank with confidence.", "The gap depends on the order: in r²SCAN and on the same k-points, another state, with a net moment of 4.0 μB per formula unit, has a gap that is 0.07 eV narrower.", "In its magnetic order, a distortion strains the crystal by up to 0.5% and shifts atoms by up to 0.08 Å, which is averaged out in the structure that is given."]}, "run_times": {"relaxation_and_ground_state": ["The learned potential PET-OMat, first guess at the structure, which DFT may not use (17 atoms): 8 s on 4 vCPUs (Intel Xeon).", "r²SCAN single point, 6 runs (spin-polarised): from 20 s (17 atoms, 45 k-points, light settings) to 1.8 min (17 atoms, 192 k-points) on 4 vCPUs (Intel Xeon), summing to 4.8 min.", "r²SCAN single point, 5 runs (spin-polarised): from 20 s (17 atoms, 6×6×6 k-mesh) to 5.3 min (34 atoms, 108 k-points) on 16 vCPUs (Intel Xeon), summing to 8.5 min.", "r²SCAN relaxation, 2 runs (spin-polarised): 48 s (17 atoms, 45 k-points, 7 steps) and 6.8 min (34 atoms, 108 k-points, 9 steps) on 16 vCPUs (Intel Xeon).", "r²SCAN single point with band energies, 3 runs (34 atoms, spin-polarised): from 44 s (16 k-points, bands at 10 k-points) to 2.2 min (108 k-points, bands at 11 k-points) on 16 vCPUs (Intel Xeon), summing to 5.2 min.", "r²SCAN+SOC single point with band energies (34 atoms, 16 k-points, bands at 10 k-points): 18 min on 16 vCPUs (Intel Xeon).", "Together these used 11 vCPU-hours."]}}